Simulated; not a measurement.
{"conductor": "CoSi2 (fluorite)", "boundary": "Σ9 (221)[1-10] symmetric tilt boundary", "disorientation_deg": 38.9, "guest": "Cl in place of Co", "series": ["The resistance that guests add to the Σ9 (221)[1-10] symmetric tilt boundary of CoSi2 (fluorite)", "The resistance that Cl adds to conductors' grain boundaries"], "method": "Landauer transmission at zero bias between two semi-infinite perfect crystals, from plane-wave PAW DFT in our DFT code, in r²SCAN, PBEsol and LAK (the meta-GGA of Lebeda, Aschebrock and Kümmel), all on one structure. The junction's potential comes from a slab of 166 atoms, with about 15 Å or more of each crystal, k-points that span 38 Å or more, a Gaussian smearing of 0.1 eV and no search for lower electronic states. Each crystal's potential comes from a bulk run of its own. The plane waves fade out smoothly around 510 eV in r²SCAN, 390 eV in PBEsol and 570 eV in LAK. The conductance per area, G, is averaged over the electrons' energies at 300 K, with the atoms at rest, and is summed over 431 inequivalent k-points in r²SCAN, which the program refined. With G₁ and G₂ the perfect crystals' ballistic conductances, the specific resistance is 1/G − (1/G₁ + 1/G₂)/2, a formula that takes the arriving electrons' directions to be randomised. 1 fΩ m² is 10⁻¹⁵ Ω m². Those sizes and methods are of the cell with 2.36 guests per nm². The clean boundary has the same cutoffs, in its own repeat.", "structure_found_by": "The clean boundary is flat, ordered and at 0 K. 718 trials on interatomic potentials, ranked by the learned potential PET-MAD, proposed its forms, at the crystal's own composition. r²SCAN relaxed the best in a periodic bicrystal, whose boundaries are about 12 Å apart, and this is the lowest that ended soundly, or the simplest that ties with it. It was then set between two perfect crystals at r²SCAN's lattice, which were held at the offset of that bicrystal's grains, and r²SCAN relaxed the 19 Å between them again, in a slab with about 7 Å or more of each. At 0.79 guests per nm², a learned potential proposed the guest's sites, r²SCAN relaxed 8 of them, and the lowest sound one was taken. Each denser cell starts from that site in a smaller repeat, with no new search, so it needn't be the lowest form at its coverage, and whether it would form wasn't calculated. Every cell was relaxed as a bicrystal with guests at one of its two boundaries, whose grains could part and slide, and then between perfect crystals as the clean one was. The guests are an ordered array, and not a random one. The dilute guest had no moment over 0.1 μB, so no cell has spin.", "tests": "On 15 ordered grain boundaries in 11 conductors, 25 Å of each crystal in the slab changed the resistance by at most 0.5%. Relaxing a region about 10 Å thicker around each of those boundaries changed its resistance by at most 2%. As a second code, SIESTA with TBtrans repeated 200 of our smaller ordered boundaries in PBEsol, on the same structures and by the same formula. Of those, 95 had a guest, and 183 were drawn at random. It gave no result on 2 more. Our DFT code's whole resistance differed from SIESTA's by a median 1.3%, and by at most 20%. In seven null tests, in which the guest was the host's own atom in a shaken supercell, the resistance came within 1.5% of the clean boundary's, and our margin for a real change is twice that. Without the refined run, what the guests add in the main method moved by a median 0.2% of the clean boundary's resistance, and by at most 3%, in 51 cells of 19 cases. A null test at copper's coherent twin was then 3.6% off, so without that run the margin is 7% at a boundary that reflects under a tenth.", "lab_check": "We found no usable measurement of what a known amount of an impurity adds to a boundary's resistance. On elemental metals' clean boundaries this method missed its lab check, as in earlier studies, since real polycrystals resisted up to several times as much.", "the_dilute_site": {"about": "In r²SCAN, PBEsol and RPBE, on r²SCAN's structures, scaled to each method's lattice, at a fixed length and at 0 K. A negative energy favours the boundary over the guest's lowest such site in the bulk. That form was also relaxed in a larger cell, of 324 sites, and these energies count from there. In 20 tests, twice the area moved such an energy by about 0.04 eV on average (3 to 6% of the mean size), and by 0.2 eV at most. The lab check above isn't of these energies.", "sort": "in place of Co", "distance_from_the_boundary's_plane_A": 0.51}, "by_coverage": [{"guests_per_nm2": 0.79, "guests'_spacing_along_their_rows_and_between_those_A": [11.3, 11.2], "doubts": ["Some of these results are doubtful; see the notes after them."], "results": {"r²SCAN": {"specific_resistance_fOhm_m2": 1.84, "conductance_per_fOhm_m2": 0.3258, "perfect_crystal's_ballistic_conductance_per_fOhm_m2": 0.812, "percent_of_channels_reflected": 59.9, "program's_estimate_of_the_k_sum's_error_in_the_conductance_percent": 0.4}, "PBEsol": {"specific_resistance_fOhm_m2": 1.76, "conductance_per_fOhm_m2": 0.3361, "perfect_crystal's_ballistic_conductance_per_fOhm_m2": 0.82, "percent_of_channels_reflected": 59.0, "program's_estimate_of_the_k_sum's_error_in_the_conductance_percent": 0.5}, "LAK": {"specific_resistance_fOhm_m2": 1.9, "conductance_per_fOhm_m2": 0.3186, "perfect_crystal's_ballistic_conductance_per_fOhm_m2": 0.806, "percent_of_channels_reflected": 60.5, "program's_estimate_of_the_k_sum's_error_in_the_conductance_percent": 0.4}}, "clean_boundary's_specific_resistance_fOhm_m2": {"r²SCAN": 1.98, "PBEsol": 1.9, "LAK": 2.05}, "added_resistance_fOhm_m2": {"r²SCAN": -0.14, "PBEsol": -0.14, "LAK": -0.16}, "added_as_percent_of_the_clean": {"r²SCAN": -7, "PBEsol": -7, "LAK": -8}, "agreement": "All 3 methods with a value have it lower the resistance, by 7% to 8%.", "in_r²SCAN": {"guest's_neighbours_within_1.25_times_its_shortest_bonds_A": {"Si": [2.33, 2.43, 2.56, 2.78, 2.78, 2.78, 2.78]}, "widening_over_the_clean_boundary_A": 0.08, "grains'_slide_from_the_start_A": 0.1, "largest_change_in_a_distance_under_3.5_A_from_the_start_A": 0.07, "guest's_Bader_charge_e": -0.88}, "notes_on_the_results": {"doubts": ["In r²SCAN and PBEsol and LAK this cell or the clean one lacks the second, refined self-consistent run, so their difference is less sure."]}}, {"guests_per_nm2": 2.36, "guests'_spacing_along_their_rows_and_between_those_A": [3.8, 11.3], "doubts": ["Some of these results are doubtful; see the notes after them."], "results": {"r²SCAN": {"specific_resistance_fOhm_m2": 3.57, "conductance_per_fOhm_m2": 0.2081, "perfect_crystal's_ballistic_conductance_per_fOhm_m2": 0.812, "percent_of_channels_reflected": 74.4, "program's_estimate_of_the_k_sum's_error_in_the_conductance_percent": 0.7}, "PBEsol": {"specific_resistance_fOhm_m2": 3.29, "conductance_per_fOhm_m2": 0.2216, "perfect_crystal's_ballistic_conductance_per_fOhm_m2": 0.82, "percent_of_channels_reflected": 73.0, "program's_estimate_of_the_k_sum's_error_in_the_conductance_percent": 0.7}, "LAK": {"specific_resistance_fOhm_m2": 3.73, "conductance_per_fOhm_m2": 0.201, "perfect_crystal's_ballistic_conductance_per_fOhm_m2": 0.806, "percent_of_channels_reflected": 75.1, "program's_estimate_of_the_k_sum's_error_in_the_conductance_percent": 0.6}}, "clean_boundary's_specific_resistance_fOhm_m2": {"r²SCAN": 1.98, "PBEsol": 1.9, "LAK": 2.05}, "added_resistance_fOhm_m2": {"r²SCAN": 1.59, "PBEsol": 1.4, "LAK": 1.68}, "added_as_percent_of_the_clean": {"r²SCAN": 80, "PBEsol": 74, "LAK": 82}, "agreement": "All 3 methods with a value have it raise the resistance, by 74% to 82%.", "in_r²SCAN": {"guest's_neighbours_within_1.25_times_its_shortest_bonds_A": {"Si": [2.33, 2.56, 2.56, 2.63, 2.85, 2.95, 2.95]}, "widening_over_the_clean_boundary_A": 0.29, "grains'_slide_from_the_start_A": 0.23, "largest_change_in_a_distance_under_3.5_A_from_the_start_A": 0.71, "guest's_Bader_charge_e": -0.83}, "notes_on_the_results": {"doubts": ["From its start at the searched site the grains slid by 0.2 Å, and neighbours' distances changed by up to 0.7 Å. So the boundary has changed its form, and the added resistance includes that.", "In r²SCAN and PBEsol and LAK this cell or the clean one lacks the second, refined self-consistent run, so their difference is less sure."]}}], "the_boundary": {"about": "In r²SCAN, for the clean boundary in the periodic bicrystal. A bond joins unlike atoms within 2.88 Å. An atom is disturbed if its neighbours lie, as a root mean square, over a tenth of the shortest bond from their places in either grain.", "lattice_constants_A": [5.316, 5.316, 5.316], "energy_J_m2": 0.974, "excess_volume_A3_per_A2": 0.09, "repeat's_area_A2": 42.4, "the_boundary's_plane_is": "a glide plane", "disturbed_atoms_per_nm2": 51.9, "net_bonds_missing_per_nm2": 9.4, "shortest_distances_A": {"bicrystal": {"Co–Co": 2.78, "Co–Si": 2.17, "Si–Si": 2.36}, "bulk": {"Co–Co": 3.76, "Co–Si": 2.3, "Si–Si": 2.66}}}, "structure_at_2.36_guests_per_nm2": {"guest's_place_among_the_atoms_between_counted_from_0": 30, "repeat_in_the_plane_A": [[3.7587, 0.0, 0.0], [0.0, 11.276, 0.0]], "lower_crystal": {"fills_the_heights_below_A": 2.913, "vectors_A": [[-3.7587, 0.0, 0.0], [0.0, -11.276, 0.0], [1.8793, 3.1322, 0.8859]], "atoms_A": [["Co", 1.184, 1.912, -0.409], ["Si", 1.184, 1.286, 1.806], ["Si", 1.184, 0.033, 6.235]]}, "atoms_between_A": [["Co", 1.184, 3.168, 3.131], ["Si", 3.063, 1.915, 3.583], ["Si", 1.184, 7.551, 3.584], ["Co", 3.063, 6.287, 4.023], ["Si", 1.184, 5.035, 4.495], ["Si", 3.063, 10.709, 4.468], ["Co", 1.184, 9.456, 4.897], ["Si", 3.063, 8.184, 5.317], ["Si", 1.184, 2.551, 5.338], ["Co", 3.063, 1.317, 5.825], ["Si", 1.184, 0.045, 6.222], ["Si", 3.063, 5.656, 6.232], ["Co", 1.184, 4.381, 6.745], ["Si", 1.184, 8.811, 7.073], ["Si", 3.063, 3.157, 7.197], ["Co", 3.063, 7.563, 7.529], ["Si", 1.184, 6.322, 7.98], ["Si", 3.064, 0.682, 7.999], ["Co", 1.184, 10.712, 8.475], ["Si", 3.064, 9.428, 8.81], ["Si", 1.184, 3.801, 8.934], ["Si", 1.184, 1.314, 9.635], ["Co", 3.064, 2.473, 9.637], ["Si", 3.063, 6.979, 9.714], ["Co", 1.184, 5.721, 10.187], ["Si", 1.184, 9.842, 10.479], ["Si", 3.063, 4.582, 10.481], ["Co", 3.064, 8.835, 11.117], ["Si", 1.185, 7.561, 11.434], ["Si", 3.066, 2.649, 11.888], ["Cl", 1.186, 0.423, 12.34], ["Si", 3.066, 10.025, 12.809], ["Si", 3.067, 4.947, 12.862], ["Co", 1.187, 6.164, 13.125], ["Si", 3.067, 7.469, 13.401], ["Co", 3.067, 3.031, 14.074], ["Si", 1.188, 1.854, 14.178], ["Si", 1.188, 4.409, 14.579], ["Si", 3.068, 10.339, 15.045], ["Si", 1.188, 6.929, 15.264], ["Co", 1.188, 0.158, 15.633], ["Co", 3.067, 8.156, 15.676], ["Si", 3.068, 1.433, 15.782], ["Si", 1.188, 9.285, 16.299], ["Si", 3.068, 3.947, 16.358], ["Co", 1.188, 5.184, 16.742], ["Si", 3.068, 6.438, 17.21], ["Si", 1.189, 1.079, 17.593], ["Co", 3.068, 2.243, 17.884], ["Si", 3.068, 8.929, 18.036], ["Si", 1.189, 3.478, 18.253], ["Co", 1.189, 10.244, 18.401], ["Si", 1.189, 5.901, 18.992], ["Si", 3.068, 0.218, 19.071], ["Co", 3.068, 7.155, 19.43], ["Si", 1.189, 8.413, 19.889], ["Si", 3.068, 2.819, 20.058], ["Co", 1.189, 4.069, 20.429], ["Si", 3.069, 5.319, 20.819], ["Si", 1.189, 10.878, 20.758], ["Co", 3.069, 0.853, 21.254], ["Si", 1.189, 2.13, 21.721], ["Si", 3.069, 7.774, 21.677], ["Co", 1.19, 9.033, 22.116]], "upper_crystal": {"fills_the_heights_above_A": 22.376, "vectors_A": [[3.7587, 0.0, 0.0], [0.0, 11.276, 0.0], [-1.8793, -3.1322, 0.8859]], "atoms_A": [["Co", 3.069, 9.662, 12.409], ["Si", 3.069, 10.288, 14.624], ["Si", 3.069, 11.541, 19.054]]}}, "notes_on_the_results": {"doubts": ["In r²SCAN the guest hardly binds to this boundary, if at all, so it wouldn't gather there. Its site lies 0.5 Å from the plane."]}, "run_times": ["r²SCAN relaxation between two leads, in our DFT code (112 atoms): 14 s on one H200.", "r²SCAN relaxation of a bicrystal and its third vector, in our DFT code, 2 runs (84 to 252 atoms): 18 to 30 s each on one H100.", "r²SCAN relaxation of a bicrystal and its third vector, in our DFT code, 2 runs (84 to 252 atoms): 21 to 100 s each on 32 vCPUs (AMD EPYC, Intel Xeon).", "r²SCAN relaxation between two leads, in our DFT code, 2 runs (112 to 330 atoms): 20 to 38 s each on one H100.", "r²SCAN transmission in our DFT code, 2 runs (166 to 492 atoms): 112 to 1,844 s each on one H100.", "PBEsol transmission in our DFT code, 2 runs (166 to 492 atoms): 95 to 622 s each on one H100.", "LAK transmission in our DFT code, 2 runs (166 to 492 atoms): 123 to 2,866 s each on one H100.", "r²SCAN transmission in our DFT code (166 atoms): 601 s on 32 vCPUs (AMD EPYC).", "PBEsol transmission in our DFT code (166 atoms): 868 s on 32 vCPUs (AMD EPYC 9755).", "LAK transmission in our DFT code (166 atoms): 1,229 s on 32 vCPUs (AMD EPYC 9755)."]}